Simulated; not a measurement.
{"formula": "Ni8GaSi2", "space_group": "C2/m", "property": "optical response and colour of a metal", "method": {"name": "r²SCAN", "program": "dft", "known_error": "In our tests on 21 metals, its reflectance near 633 nm missed the measured one by 4 percentage points in the median, but by 19 to 28 in copper, TiN and AuAl₂, and in an earlier test by 38 in VN."}, "notes": ["The spectrum is that of independent particles, without local fields or spin–orbit coupling. The free electrons' damping isn't calculated, but taken as 0.1 eV. The transitions between bands are smeared by 0.1 eV, and their lifetimes, which would smooth peaks and dips, are left out.", "A reflectance is a flat surface's at normal incidence, and the colour is that of its mirror reflection in daylight. They and ε are means over polarisations. The film is free-standing and has that mean ε, and the sunlight is AM1.5G. The sphere is far smaller than the wavelength, and a value for a range is a mean over photon energy.", "The lowest plasmon is taken as the first energy at which ε₁ rises through zero with an ε₂ under 2, or under 5 if that zero is sharp. The strongest peak of energy loss can lie far higher. Over 8 eV ε₁ often grazes zero, so the plasmon can be many eV wide, and another zero could have counted. Its energy hasn't been tested against measurement."], "structure": {"cell": {"a": 12.409, "b": 3.615, "c": 5.645, "beta": 109.72}, "sites": [["Ni", "4i", 0.1005, 0, 0.4679], ["Ni", "4i", 0.1773, 0, 0.9258], ["Ni", "4i", 0.3406, 0, 0.7706], ["Ni", "4i", 0.4627, 0, 0.2697], ["Ga", "2a", 0, 0, 0], ["Si", "4i", 0.2895, 0, 0.333]], "relaxed_in": "r²SCAN", "starting_structure": "a calculated one from the Alexandria database"}, "values": {"unscreened_plasma_energy_of_free_electrons_eV": 4.54, "least_unscreened_plasma_energy_over_polarisations_eV": 4.26, "polarisation_of_plasmon_and_onset": "in the direction in which the crystal conducts best", "lowest_plasmon_eV": 19.01, "interband_onset_eV": null, "reflectance_percent": {"450 nm": 48, "550 nm": 57, "633 nm": 61, "650 nm": 62}, "permittivity_at_633_nm": {"ε1": -7.5, "ε2": 16}, "interband_ε2": {"0.5 eV": 72, "0.75 eV": 48, "1 eV": 36, "1.25 eV": 28, "1.5 eV": 22, "2 eV": 15, "3 eV": 8.4, "5 eV": 7.8}, "plasmonic_quality_−ε1/ε2_at_633_nm": 0.46, "colour_CIELAB": {"L*": 80, "a*": 1, "b*": 9, "C*": 9}, "sunlight_absorbed_by_an_opaque_piece_percent": 37, "daylight_through_a_10_nm_film_percent": 32, "width_of_hyperbolic_range_eV": 0.0, "absorption_of_a_small_sphere_in_water_um2_per_um3": {"400 to 700 nm": 23, "700 to 1350 nm": 5.1}, "mean_interband_ε2_from_800_to_2500_nm": 38}, "ground_state": {"method": "r²SCAN", "program": "dft", "energy_above_hull_meV_per_atom": 58, "magnetic_order": "none"}, "notes_on_the_results": {"notes": ["The free electrons' plasma energy is 4.54 eV (4.8 along c, 4.6 perpendicular to the bc plane and 4.3 along b). The plasmon is given for light polarised in the direction in which the crystal conducts best. That polarisation's ε₁ first rises through zero at 3.22 eV, but with an ε₂ of 8.0 that is too damped to count as a plasmon. The lowest zero that is sharp, or has little loss, is the plasmon at 19.01 eV.", "Up to 8 eV, the mean ε₂ of the transitions between bands has a local peak of 9.0 at 6.0 eV. For light polarised in the direction in which the crystal conducts best, the ε₂ of the transitions between bands is already over 1 at 0.3 eV, the lowest energy that is looked at, so no onset is given. A clear window, in which it stays under 1 just above the plasmon, is looked for only where the plasmon lies under 5 eV.", "At 633 nm, depending on the polarisation, the reflectance runs from 59 to 63%, a contrast of 4 points.", "The absorption of a small sphere of it in water has no strong, clear peak between 0.5 and 5 eV. The sphere's plasmon needs ε₁ near −3.5 and a small ε₂.", "From 5.94 eV to 6.57 eV, ε₁ is negative for one polarisation and positive for another, and that is the widest of several such stretches. But to count as hyperbolic it has to be larger in size than ε₂ in both, and no such range is 0.05 eV wide. Within that stretch it comes nearest at 6.24 eV, where ε is −1.0 + 7.7i nearly perpendicular to the bc plane and 1.2 + 8.5i along b."]}, "run_times": {"this_property": ["r²SCAN single point with independent-particle optics (11 atoms, 512 k-points, 256-point k-mesh for the optics, 165 bands, k·p interpolation between the k-points): 58 s on 16 vCPUs (AMD EPYC)."]}}